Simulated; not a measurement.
{"formula": "CsAsH2", "space_group": "Pmmn", "property": "band gap", "method": {"name": "HSE06, without phonons or spin–orbit coupling, but for the values that name the coupling", "program": "dft", "known_error": "In our tests on 150 semiconductors to which it gave 1 to 4 eV, HSE06 missed the measured gap by 0.3 eV on average, and was up to about 1 eV too narrow in ionic ones."}, "notes": ["Coordinates of k are in the reciprocal axes of the conventional cell."], "values": {"band_gap_eV": 2.53, "gap_type": "indirect, but nearly direct", "valence_top_at": "Γ", "conduction_bottom_at": "zone-boundary point k = (0.5, 0.5, 0)", "least_direct_gap_eV": 2.55, "least_direct_gap_at": "Γ", "band_gap_with_spin_orbit_eV": 2.53}, "structure": {"origin_choice": 2, "cell": {"a": 4.736, "b": 5.998, "c": 7.658}, "sites": [["Cs", "2a", 0.25, 0.25, 0.2453], ["As", "2a", 0.25, 0.25, 0.7644], ["H", "4f", 0.0182, 0.25, 0.6259]], "relaxed_in": "r²SCAN+rVV10", "starting_structure": "a calculated one from the Alexandria database"}, "ground_state": {"method": "r²SCAN+rVV10", "program": "dft", "energy_above_hull_meV_per_atom": 24, "band_gap_eV": 1.89, "magnetic_order": "none"}, "notes_on_the_results": {"notes": ["Spin–orbit coupling doesn't change the gap in r²SCAN on this structure, and so is taken not to change HSE06's.", "The remaining notes are on the crystal's structure and ground state.", "The crystal's relaxation began in space group Pnma with 16 atoms in the primitive cell, and ended within 0.03 Å of the higher symmetry of space group Pmmn.", "The crystal lies 24 meV per atom above another structure of this formula, one from our own calculations in space group Amm2."]}, "run_times": {"this_property": ["HSE06 single point with band energies (8 atoms, 54 k-points, bands at 4 k-points): 10 s on 16 vCPUs (Intel Xeon).", "r²SCAN single point, 2 runs (8 atoms): 8 s (54 k-points) and 9 s (180 k-points) on 4 vCPUs (Intel Xeon).", "r²SCAN single point with band energies, 2 runs (8 atoms, 54 k-points): 11 s (bands at 16 k-points) and 12 s (bands at 72 k-points) on 4 vCPUs (Intel Xeon).", "r²SCAN+SOC single point with band energies (8 atoms, 54 k-points, with a search for the band edges over many further k-points): 10 s on 16 vCPUs (Intel Xeon).", "Together these used 8.0 vCPU-minutes.", "Of these, the runs added for a study of the band edges with spin–orbit coupling (methods run: r²SCAN, r²SCAN+SOC) used 5.3 vCPU-minutes.", "A calculation may also rest on runs that weren't added for it."]}}